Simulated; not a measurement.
{"formula": "ScTiN2", "space_group": "R-3m", "property": "Raman spectrum", "method": {"name": "harmonic modes at Γ, from force constants by perturbation theory in r²SCAN", "program": "The DFT code, with our own scripts for the modes and their symmetries", "known_error": "In our tests on 8 metals, half of 23 measured Raman lines were met within 2.1%, but three were 13 to 15% off."}, "notes": ["Only a few kinds of bond are examined in naming a mode's motion, so it may also stretch others.", "The lines' areas aren't calculated.", "The k-points can move a metal's low modes far: in our tests a denser mesh raised one by half in one metal, and made a large imaginary one real in another."], "caution": "Some of these results are doubtful; see the notes after them.", "values": {"lines_allowed_by_symmetry": 2, "strongest_line_cm-1": null, "strongest_line_percent_of_area": null, "strongest_line_efficiency_1e-9_per_cm_per_sr": null, "total_efficiency_1e-9_per_cm_per_sr": null, "lines": [{"frequency_cm-1": 506, "symmetry": "Eg", "kinetic_energy_and_motion": "N 100%"}, {"frequency_cm-1": 637, "symmetry": "A1g", "kinetic_energy_and_motion": "N 100%; stretches Sc–N and Ti–N"}], "optical_modes_by_where_symmetry_allows_them": {"Raman": "A1g + Eg", "infrared": "2A2u + 2Eu"}}, "structure": {"cell": {"a": 3.068, "c": 15.154}, "sites": [["Sc", "3a", 0, 0, 0], ["Ti", "3b", 0, 0, 0.5], ["N", "6c", 0, 0, 0.2454]], "relaxed_in": "r²SCAN", "starting_structure": "a calculated one, made by putting other elements into a structure from the Materials Project or the Crystallography Open Database and relaxing it with the learned potential PET-OMat"}, "ground_state": {"method": "r²SCAN", "program": "dft", "energy_above_hull_meV_per_atom": 0, "magnetic_order": "none"}, "notes_on_the_results": {"notes": ["In r²SCAN the crystal has no gap, so any laser would be in resonance.", "A separate calculation of its harmonic spectrum, by frozen waves, found no imaginary mode at its own wavevectors."]}, "run_times": {"this_property": ["r²SCAN DFPT Γ-point phonons with their ground state (4 atoms, 5,324 k-points): 2.1 min on 16 vCPUs (AMD EPYC)."]}}